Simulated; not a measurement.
{"formula": "Li3Cd2PtO6", "space_group": "C2/m", "property": "plasma frequency and Fermi velocity", "method": {"name": "r²SCAN", "program": "The DFT code and BoltzTraP2 26.3.1", "known_error": "In our tests on 28 metals, its plasma frequencies missed the measured ones by 13% in the median and were mostly too high, most of all in the magnets Fe and FeSn, at 1.7 and 2.6 times the measured."}, "notes": ["BoltzTraP2 interpolated the bands from 1241 irreducible k-points. The sums over the Fermi surface are at 300 K, without spin–orbit coupling. The plasma frequency is Drude's, unscreened. All electrons are taken to have one mean free path λ, which isn't calculated. Correlations that make electrons heavier are left out.", "These are the figures of the magnetic order that is given, and can change much with that order.", "The remaining notes are on the crystal's structure and ground state.", "Without a U, r²SCAN can turn an insulating oxide or halide with moments into a metal.", "The magnetic orders were compared without spin–orbit coupling, which is strong on Pt, and can change which is lowest.", "r²SCAN can give a metal moments that are too large, or that the real one lacks, and can choose the wrong order."], "caution": "The crystal's structure or ground state is in some doubt; see the notes after the results.", "structure": {"cell": {"a": 5.484, "b": 9.874, "c": 5.135, "beta": 109.12}, "sites": [["Li", "2a", 0, 0, 0], ["Li", "4g", 0, 0.3672, 0], ["Cd", "4h", 0, 0.1709, 0.5], ["Pt", "2d", 0, 0.5, 0.5], ["O", "4i", 0.2729, 0, 0.7354], ["O", "8j", 0.2179, 0.3573, 0.7432]], "relaxed_in": "r²SCAN", "starting_structure": "a calculated one from the Alexandria database"}, "values": {"plasma_frequency_eV": 1.4, "rms_fermi_velocity_1e5_m_per_s": 1.53, "resistivity_times_mean_free_path_1e-16_ohm_m2": 42.0, "lowest_plasma_frequency_eV": 1.03, "highest_plasma_frequency_eV": 1.66, "resistivity_times_mean_free_path_along_best_axis_1e-16_ohm_m2": 31.0, "resistivity_times_mean_free_path_along_worst_axis_1e-16_ohm_m2": 66.3, "spin_polarisation_of_current_percent": -98}, "ground_state": {"method": "r²SCAN", "program": "dft", "energy_above_hull_meV_per_atom": 42, "magnetic_order": "ferromagnetic", "kind_of_order_is_decided_in_this_method": false}, "notes_on_the_results": {"notes": ["The plasma frequency is 1.66 eV along b, 1.44 along a and 1.03 normal to the ab plane, with a root mean square of 1.40.", "The resistivity times λ is 31.0 × 10⁻¹⁶ Ω m² along b, 41.6 at 2° from a and 66.3 at 2° from the normal to the ab plane, with a harmonic mean of 42.0.", "The mean plasma frequency is 0.13 eV for the majority spin and 1.39 eV for the minority spin, which add in squares. In these sums the two spins have 0.01 and 0.34 states per eV and atom, with root-mean-square velocities of 0.81 and 1.55 × 10⁵ m/s. With one relaxation time, the current's spin polarisation is 98%, in favour of the minority spin.", "The remaining notes are on the crystal's structure and ground state.", "The magnetic order is undecided, since the lowest states are too close to rank with confidence.", "The ground state's Fermi level lies about 0.4 eV below a gap of about 2.4 eV, with 1 hole between them for every 12 atoms.", "Spin–orbit coupling takes the ground state's density of states at the Fermi level from 0.35 to 0.51 per eV per atom. So large a change may come from a sharp peak, and is then unreliable.", "Spin–orbit coupling takes the ground state's largest spin moment from 0.31 to 0.17 μB."]}, "run_times": {"this_property": ["r²SCAN single point with band energies, 6 runs (12 atoms, 810 k-points, spin-polarised): from 34 s (bands at 621 k-points) to 60 s (bands at 620 k-points) on 16 vCPUs (Intel Xeon), summing to 4.4 min.", "BoltzTraP2, band interpolation and Boltzmann transport, 3 runs (12 atoms, 7 bands): from 4 s (183 irreducible k-points) to 7 s (1,241 irreducible k-points) on 4 vCPUs, summing to 15 s.", "Together these used 72 vCPU-minutes."]}}